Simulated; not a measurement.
{"formula": "Sr3EuIrO6", "space_group": "R-3c", "property": "Mössbauer parameters", "of": {"nucleus": "193Ir"}, "method": {"name": "r²SCAN", "program": "dft", "known_error": "These runs use the DFT code's usual PAW data, as the ground state did."}, "notes": ["The hyperfine field rests on the calculated magnetic order, leaves out its orbital and dipolar parts, which can be as large, and isn't given as a value. It has hardly been tested at this nucleus, and may be several times off.", "Spin–orbit coupling is left out, which can move the gradients at and beside Eu and Ir. In our tests it moved some heavy elements' by next to nothing, and Bi's in Bi₂Se₃ by over half.", "The gradients are those of the magnetic state, whose order, uneven filling of the orbitals or slight distortion can give a site a gradient or an asymmetry that the structure's symmetry forbids.", "The remaining notes are on the crystal's structure and ground state.", "r²SCAN puts Eu's filled 4f levels too high, which narrows the gap of a compound of divalent Eu or closes it, and its volume can be 5% too small. It also binds trivalent Eu too weakly, by about 0.6 eV for each Eu atom beyond its usual error, in our test against measurement.", "The ground state's two gaps alone don't show whether spin–orbit coupling has inverted the bands.", "Beside the open 4f shell of trivalent Ce, Eu or Yb, the gap in r²SCAN usually opens at the 4f levels, and was 4 to 8 times too narrow in our tests on five oxides.", "r²SCAN can choose the wrong magnetic order, or give one to a crystal that really has none."], "caution": "The crystal's structure or ground state is in some doubt; see the notes after the results.", "values": {"sites": {"Ir": {"isomer_shift_mm_per_s": -1.53, "quadrupole_splitting_mm_per_s": 2.46, "Vzz_1e21_V_per_m2": 15.9, "asymmetry": 0, "Vzz_axis": "along c", "contact_hyperfine_field_T": null}}}, "structure": {"cell": {"a": 9.804, "c": 11.527}, "sites": [["Sr", "18e", 0.3684, 0, 0.25], ["Eu", "6a", 0, 0, 0.25], ["Ir", "6b", 0, 0, 0], ["O", "36f", 0.0246, 0.1825, 0.3925]], "relaxed_in": "r²SCAN", "starting_structure": "a guess, made by putting other elements into another crystal's structure, and relaxing or resizing it with learned potentials"}, "ground_state": {"method": "r²SCAN", "program": "dft", "energy_above_hull_meV_per_atom": 0, "magnetic_order": "antiferromagnetic"}, "notes_on_the_results": {"notes": ["The parameters are for atoms at rest. Velocities are for the γ ray of 73 keV. The splitting has the sign of eQVzz, for the ground level's tabulated quadrupole moment Q of +751 mb (Stone, IAEA, INDC(NDS)-0833, 2021).", "At Ir the calculation gives a contact hyperfine field of zero.", "By Löwdin's projections in the DFT code, Ir's d orbitals hold 7.28 electrons, and dxy + dx²−y² − (dxz + dyz)/2 − dz² is +0.22, with z along the axis of Vzz. These counts move charge from anions to cations, so they compare only between sites with like neighbours, and to about 0.03 electron. A positive imbalance makes Vzz more positive, but uneven p orbitals, which aren't counted, often outweigh it.", "The isomer shift is against Ir metal, from the density at the nucleus by a straight line that is fitted to the measured shifts of 7 sites. So few sites make the known error itself unsure, and five of them are complex ions, which we calculated in salts of our own choice.", "The remaining notes are on the crystal's structure and ground state.", "Its Eu has a moment of about 6 μB, which marks it as trivalent, or nearly so. The real trivalent ion has no moment in its ground state, since its orbital moment, which is left out here, cancels its spin. r²SCAN also puts its one empty majority-spin 4f level at or just above the Fermi level, which closes any real gap or makes it far too narrow."]}, "run_times": {"this_property": ["r²SCAN single point with electric field gradients (22 atoms, 128 k-points, spin-polarised): 3.1 min on 4 vCPUs (Intel Xeon).", "r²SCAN single point (22 atoms, 128 k-points, spin-polarised): 51 s on 16 vCPUs (Intel Xeon).", "Together these used 26 vCPU-minutes."]}}